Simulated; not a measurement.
{"reaction": "GeH3(OiPr) → GeH4 + Me2CO", "what": "β-Hydride elimination from OiPr in isopropoxygermane, in the gas", "ligands": {"OiPr": "isopropoxo"}, "about": "Each species is calculated as one uncharged molecule in vacuum, in its lowest form found, whatever its form in a real solid, liquid or vapour. Molecules are chosen to fill series, and some have never been made.", "series": ["β-Hydride elimination from OiPr in MH3(OiPr), in the gas", "β-Hydride elimination from X in GeH3X, in the gas", "β-Hydride elimination from OiPr in Ge(OiPr)Z3, in the gas"], "method": {"program": "The DFT code, in Gaussian basis sets, with all electrons and scalar relativity (X2C).", "structures": "Shapes, conformers and spins were searched with the learned potential OrbMol-v2. The lowest few of each spin were then relaxed in PBE0-D3(BJ), which also gave the harmonic vibrations. That used x2c-TZVPPall on C and H, and the energies' basis on other atoms.", "energies": "Single points on those structures, each with a search for lower electronic states, in x2c-TZVPPall (quadruple zeta from K on) with added diffuse functions, and with no counterpoise correction. Open shells are unrestricted, and so is a singlet where that lowers it. Each species has the spin that is lowest in ωB97M-V, which is the main method. ωB97M(2) is a double hybrid.", "CCSD(T)": "On restricted Hartree–Fock orbitals, in x2c-TZVPPall, plus MP2's change on going to x2c-QZVPPall with added diffuse functions. Hf to Hg instead have cc-pwCVTZ-PP and cc-pwCVQZ-PP, with core potentials. The valence is correlated, with any shells just under it, and the rest is frozen. It isn't extrapolated to a complete basis.", "thermal_terms": "An ideal gas at 1 bar, of rigid rotors with PBE0-D3(BJ)'s unscaled harmonic vibrations. The entropy of modes under about 100 cm⁻¹ is damped by Grimme's formula. Only one conformer counts, so entropies and free energies of floppy molecules are rough. All the methods share these terms, and the spin–orbit shift.", "charges_and_bond_orders": "Intrinsic charges and spin populations come from the DFT code's own form of intrinsic atomic orbitals, and bond orders are Wiberg–Mayer indices in similar orbitals.", "spin_orbit_coupling": "Only degenerate radicals' first-order lowering is counted, from their PBE0 orbitals, or for a free atom from the DFT code's built-in PBE atom."}, "check_against_measurements": "This kind of step is unchecked, as the check had no such case. On 16 measured enthalpies of reductive elimination (of H2, CH4, SiH4 or a halogen, mostly from groups 13 and 14), ωB97M-V is off by a mean of 11 kJ/mol (3.7%), and passes the marks that were set beforehand.", "check_of_the_search": "Of 139 random reactions that were searched again, with 2.5 times the effort and other random starts, 0 of 263 species and 2 of 32 saddles came out over 4 kJ/mol lower. The largest fall in a barrier was 41 kJ/mol (13%). The reaction enthalpies moved by a mean of 0.1 kJ/mol (0.04%). That leaves out 1 whose repeat hadn't ended.", "products_less_reactants": {"enthalpy_at_298_K_kJ_per_mol": {"ωB97M-V": 63.1, "PBE0-D3(BJ)": 65.7, "r²SCAN-D4": 61.6, "ωB97M(2)": 66.0, "CCSD(T)": 67.2}, "agreement": "The 5 values agree on its sign. They span 6 kJ/mol, or 9% of ωB97M-V's.", "its_parts_kJ_per_mol": {"ωB97M-V electronic energy": 80.3, "spin–orbit shift": 0.0, "PBE0-D3(BJ) zero-point energy": -21.6, "heating to 298 K": 4.3}, "PBE0-D3(BJ)_entropy_at_298_K_J_per_mol_K": 145, "ωB97M-V_Gibbs_energy_at_1_bar_kJ_per_mol": {"298 K": 20, "500 K": -10, "700 K": -39}, "D3(BJ)_dispersion's_part_of_PBE0's_value_kJ_per_mol": 8.9}, "barrier": {"path": "One step, in the reactant's spin, in which a hydrogen moves from the ligand's β carbon to the centre, through a four-membered ring. No other mechanism was searched, and one may be faster.", "search": "It's the lowest found in 16 tries with the learned potential OrbMol-v2, refined in PBE0-D3(BJ). Only the potential's own saddle, which lies close by, was followed downhill to both sides.", "check_against_measurements": "This reaction counts as unchecked, as the check had too few cases like it. A check on 9 measured activation energies (of β-hydride elimination from alkyls of B, Al and Ga, and of the decay of SiH4, Si2H6 and GeH4) missed its marks, as only 5 gave a saddle in PBE0. With ωB97M-V added for such saddles, 9 of the same cases give one, and ωB97M-V is off by a mean of 10 kJ/mol (6.3%), and most on Si2H6, whose saddle lies under its products. Its changes between like molecules are 83% off, and too few are clear for a verdict.", "from_the_separate_reactants_to_the_saddle_without_tunnelling": {"enthalpy_at_298_K_kJ_per_mol": {"ωB97M-V": 255.3, "PBE0-D3(BJ)": 244.7, "r²SCAN-D4": 240.1, "ωB97M(2)": 261.5, "CCSD(T)": 262.8}, "agreement": "The 5 values agree on its sign. They span 23 kJ/mol, or 9% of ωB97M-V's.", "its_parts_kJ_per_mol": {"ωB97M-V electronic energy": 271.4, "spin–orbit shift": 0.0, "PBE0-D3(BJ) zero-point energy": -15.3, "heating to 298 K": -0.7}, "PBE0-D3(BJ)_entropy_at_298_K_J_per_mol_K": -13, "ωB97M-V_Gibbs_energy_at_1_bar_kJ_per_mol": {"298 K": 259, "500 K": 261, "700 K": 263}, "D3(BJ)_dispersion's_part_of_PBE0's_value_kJ_per_mol": -1.3}, "saddle_in_PBE0-D3(BJ)": {"imaginary_wavenumber_cm⁻¹": 832, "breaking": [{"bond": "C–H", "length_Å": 1.372, "order": 0.44}, {"bond": "Ge–O", "length_Å": 2.157, "order": 0.2}], "forming": [{"bond": "Ge–H", "length_Å": 1.714, "order": 0.37}], "moving_hydrogen's_intrinsic_charge_e": -0.04, "centre's_intrinsic_charge_e": 0.7, "atoms_Å": "Ge 0.000 0.000 0.000; H 0.034 0.005 -1.518; H -1.077 -0.683 0.824; H 1.364 -0.639 0.458; C -0.814 2.685 1.860; C -0.502 2.281 0.432; C 0.241 3.336 -0.361; O -1.425 1.607 -0.203; H 0.053 3.084 2.389; H -1.236 1.846 2.410; H -1.579 3.464 1.797; H 0.564 1.460 0.698; H -0.472 4.148 -0.533; H 1.108 3.735 0.167; H 0.540 2.944 -1.332"}}, "rates": {"method": "Transition-state theory for this one path, with no tunnelling or recrossing. It's capped where the step or its reverse would outrun the collisions of hard spheres 5 Å across. It's the forward rate alone, in the high-pressure limit, so a small molecule at a reactor's pressure can be far slower, and a surface far faster. The rates aren't checked against measurements, and an error of 10 kJ/mol changes one 8-fold at 300 °C. The methods share their entropies, whose error can be tenfold too, and isn't in the spread.", "200 °C": {"log10_of_the_rate_per_s": {"ωB97M-V": -15.8, "PBE0-D3(BJ)": -14.6, "r²SCAN-D4": -14.1, "ωB97M(2)": -16.5, "CCSD(T)": -16.6}, "spread_across_methods_in_powers_of_ten": 2.5, "in_ωB97M-V": {"set_by": "the saddle", "ΔH_kJ_per_mol": 255, "log10_of_the_prefactor_of_exp(−ΔH/RT)_per_s": 12.4}}, "300 °C": {"log10_of_the_rate_per_s": {"ωB97M-V": -10.8, "PBE0-D3(BJ)": -9.8, "r²SCAN-D4": -9.4, "ωB97M(2)": -11.4, "CCSD(T)": -11.5}, "spread_across_methods_in_powers_of_ten": 2.1, "in_ωB97M-V": {"set_by": "the saddle", "ΔH_kJ_per_mol": 255, "log10_of_the_prefactor_of_exp(−ΔH/RT)_per_s": 12.4}}, "400 °C": {"log10_of_the_rate_per_s": {"ωB97M-V": -7.3, "PBE0-D3(BJ)": -6.4, "r²SCAN-D4": -6.1, "ωB97M(2)": -7.7, "CCSD(T)": -7.8}, "spread_across_methods_in_powers_of_ten": 1.8, "in_ωB97M-V": {"set_by": "the saddle", "ΔH_kJ_per_mol": 255, "log10_of_the_prefactor_of_exp(−ΔH/RT)_per_s": 12.5}}}, "species": [{"species": "GeH3(OiPr)", "name": "isopropoxygermane", "formula": "C3H10GeO", "spin": "singlet", "starts_relaxed": {"by the learned potential": 24, "by DFT, until clearly higher": 3}, "in_PBE0-D3(BJ)": {"bonds_to_the_centre": [{"ligand": "H", "count": 1, "distances_Å": {"Ge–H": 1.522}, "bond_order": 0.96, "relaxed_force_constant_N_per_m": 277, "ligand's_intrinsic_charge_e": -0.08}, {"ligand": "H", "count": 2, "distances_Å": {"Ge–H": 1.533}, "bond_order": 0.93, "relaxed_force_constant_N_per_m": 263, "ligand's_intrinsic_charge_e": -0.12}, {"ligand": "OiPr", "count": 1, "distances_Å": {"Ge–O": 1.775}, "bond_order": 0.8, "relaxed_force_constant_N_per_m": 380, "ligand's_intrinsic_charge_e": -0.43}], "angles_degrees": {"H–Ge–H": [110, 111, 112], "H–Ge–O": [105, 108, 111]}, "centre's_charge_e": {"intrinsic": 0.74, "Bader": 1.68}, "dipole_moment_D": 1.1, "highest_filled_level_eV": -7.65, "orbital_gap_eV": 7.44, "zero_point_energy_kJ_per_mol": 318.8, "entropy_at_298_K_J_per_mol_K": 367, "strongest_harmonic_infrared_bands_[cm⁻¹,km/mol]": [[842, 203], [1016, 64], [1164, 105], [2130, 213], [2184, 106]], "atoms_Å": "Ge 0.000 0.000 0.000; H -0.149 -1.448 0.444; H -1.341 0.633 -0.391; H 0.992 0.121 -1.161; C 1.587 2.905 0.607; C 0.537 2.263 1.495; C 0.706 2.659 2.946; O 0.609 0.847 1.436; H 1.451 2.626 -0.440; H 2.584 2.585 0.918; H 1.535 3.994 0.672; H -0.458 2.590 1.156; H -0.058 2.184 3.562; H 0.627 3.742 3.063; H 1.685 2.341 3.308"}}, {"species": "GeH4", "name": "germane", "formula": "H4Ge", "spin": "singlet", "starts_relaxed": {"by the learned potential": 16, "by DFT, until clearly higher": 3}, "in_PBE0-D3(BJ)": {"bonds_to_the_centre": [{"ligand": "H", "count": 4, "distances_Å": {"Ge–H": 1.525}, "bond_order": 0.98, "relaxed_force_constant_N_per_m": 272, "ligand's_intrinsic_charge_e": -0.08}], "angles_degrees": {"H–Ge–H": [109, 110]}, "centre's_charge_e": {"intrinsic": 0.33, "Bader": 1.37}, "dipole_moment_D": 0.0, "highest_filled_level_eV": -9.63, "orbital_gap_eV": 9.37, "zero_point_energy_kJ_per_mol": 77.8, "entropy_at_298_K_J_per_mol_K": 217, "strongest_harmonic_infrared_bands_[cm⁻¹,km/mol]": [[822, 287], [2170, 375]], "atoms_Å": "Ge 0.000 0.000 0.000; H 1.116 -0.824 -0.632; H 0.448 1.453 0.119; H -0.317 -0.553 1.386; H -1.247 -0.076 -0.874"}}, {"species": "Me2CO", "name": "acetone", "formula": "C3H6O", "smiles": "CC(C)=O", "spin": "singlet"}], "run_times": ["search over shapes, conformers and spins, with the learned potential OrbMol-v2, 3 runs (5 to 15 atoms): 17 to 70 s each on 4 vCPUs (AMD EPYC, Intel Xeon).", "PBE0-D3(BJ) relaxations and vibrations, in the DFT code, 3 runs (5 to 15 atoms): 15 to 147 s each on 4 vCPUs (AMD EPYC).", "single points in four functionals, with PBE0's charges and bond orders, in the DFT code, 4 runs (5 to 15 atoms): 11 to 166 s each on 4 vCPUs (AMD EPYC).", "CCSD(T) in a triple-zeta basis, and MP2 in a quadruple-zeta one, in the DFT code, 2 runs (15 atoms): 76 to 85 s each on 16 vCPUs (AMD EPYC).", "CCSD(T) in a triple-zeta basis, and MP2 in a quadruple-zeta one, in the DFT code (5 atoms): 5 s on 4 vCPUs (AMD EPYC).", "CCSD(T) in a triple-zeta basis, and MP2 in a quadruple-zeta one, in the DFT code (10 atoms): 11 s on 8 vCPUs (AMD EPYC).", "search for the saddle point, with the learned potential OrbMol-v2 (15 atoms): 243 s on 4 vCPUs (AMD EPYC).", "PBE0-D3(BJ) saddle search and vibrations, in the DFT code (15 atoms): 151 s on 4 vCPUs (AMD EPYC)."]}